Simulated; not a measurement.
{"formula": "Ba2CoN2", "space_group": "I4/mmm", "property": "effective masses", "method": {"name": "r²SCAN without spin–orbit coupling or phonons, as the bare bands' conductivity masses, averaged over each edge's carriers at 300 K", "program": "The DFT code and BoltzTraP2 26.3.1", "known_error": "We have no test on magnets or on bands as narrow as its holes', whose masses depend strongly on the functional, and whose real carriers often hop as small polarons."}, "notes": ["A carrier's mass is the harmonic mean over directions.", "The distance to the next band is the least at one k-point, among the states within 0.1 eV of the edge.", "The masses are averaged over magnetic domains.", "The moments are held in their order, which a real crystal may have lost at 300 K. Another order, even of nearly the same energy, can halve or double a heavy mass.", "The remaining notes are on the crystal's structure and ground state.", "r²SCAN can choose the wrong magnetic order, or give one to a crystal that really has none."], "caution": "Some of these results are doubtful; see the notes after them.", "structure": {"cell": {"a": 4.109, "c": 13.037}, "sites": [["Ba", "4e", 0, 0, 0.3503], ["Co", "2a", 0, 0, 0], ["N", "4e", 0, 0, 0.1355]], "relaxed_in": "r²SCAN", "starting_structure": "a calculated one from the Materials Project"}, "values": {"electron_mass_mₑ": 2.0, "electron_masses_by_direction_mₑ": {"in the ab plane": 1.6, "along c": 4.9}, "electron_density_of_states_mass_mₑ": 1.9, "effective_density_of_conduction_states_at_300_K_per_cm3": 6.4e+19, "distance_to_the_next_conduction_band_of_its_spin_eV": 0.99, "hole_mass_mₑ": 8.3, "hole_masses_by_direction_mₑ": {"in the ab plane": 6.1, "along c": 30}, "hole_density_of_states_mass_mₑ": 12, "effective_density_of_valence_states_at_300_K_per_cm3": 1e+21, "distance_to_the_next_valence_band_of_its_spin_eV": 0.0}, "ground_state": {"method": "r²SCAN", "program": "dft", "energy_above_hull_meV_per_atom": 23, "magnetic_order": "antiferromagnetic"}, "notes_on_the_results": {"notes": ["The gap of these bands, 0.71 eV, is well under HSE06's, 1.84, but HSE06 can overstate the gaps of such compounds, so either may be the nearer.", "The magnetic cell is twice as large as the crystal's primitive cell. That folds the bands, so the next band can be the same one, brought from another wavevector.", "The remaining notes are on the crystal's structure and ground state.", "Without a U, the gap in r²SCAN of a compound with moments on an open d shell can be several times too narrow."]}, "run_times": {"this_property": ["r²SCAN single point with band energies, 5 runs (10 atoms, 200 k-points, spin-polarised): from 41 s (bands at 72 k-points) to 2.0 min (bands at 211 k-points) on 4 vCPUs (Intel Xeon), summing to 6.5 min.", "BoltzTraP2, band interpolation and Boltzmann transport (10 atoms, 10 bands, 548 irreducible k-points): 10 s on 4 vCPUs (Intel Xeon).", "Together these used 27 vCPU-minutes."]}}